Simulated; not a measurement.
{"material": "amorphous Sc₀.₇Si₀.₃O₁N₀.₄₃ on GaN", "family": "amorphous insulators on GaN and silicon carbide", "design": {"channel": "GaN", "host": "Sc", "guest": "Si", "share": 0.3, "nitrogen": 0.3}, "what": "band alignment of amorphous Sc₀.₇Si₀.₃O₁N₀.₄₃ on GaN(0001)", "method": "The line-up is the mean of 10 stacks in r²SCAN, and the insulator's edges are the median of 6 vibrating cells in dielectric-dependent PBE0. All were quenched with the learned potential PET-MAD. The channel's edges are HSE06's, with spin–orbit coupling. The code is our DFT code, but for the channel's lattice and spin–orbit shift and the permittivity, which are VASP's. The interfaces are abrupt, with no interlayer. A stack has a gap if r²SCAN gives it over 0.3 eV at its one k-point. The others are averaged in, and the barriers are unsound if they are the majority. The optical permittivity is from r²SCAN in VASP.", "check_against_measurements": {"summary": "Barriers for holes were compared with 18 photoemission values from three groups, mostly of simple oxides on GaN. A change of insulator within one group's values was 0.63 eV off, against 1.03 eV for predicting no change, but among the metal oxides alone it was hardly better than predicting no change. Barriers for electrons failed the same check (1.6 eV off, no better than no change), and oxynitrides, the interface's own dipole and the other properties are unchecked.", "properties": {"barrier for holes": {"bar": "missed, with an error in a change of 0.63 eV, where 0.5 was allowed and predicting no change gives 1.03", "least_change_taken_as_resolved": "0.65 eV"}}, "failed": {"barrier for electrons": "an error in a change of 1.63 eV, against a bar of 0.50 and 1.60 for predicting no change"}}, "known_limit": "Against 12 measured cases on GaN and SiC, ten of this method's conduction edges were within about 0.8 eV, as often high as low. MgO's was about 3 eV too low, and that of an oxide of Al and Ti 1.5 eV too high. So a change in the barrier for electrons between insulators was no better than predicting none.", "caveats": ["By our own rule, a cell is partly crystallised if its cations' strongest Bragg peak is over half a perfect crystal's. Glassy ones have 0.15 to 0.4 of it, and some lie between.", "The hybrid's gaps of these glasses can miss those of real films by about 2 eV either way. Silica's is 9.9 eV against a measured 8.9 (Afanas'ev and Stesmans, 2000), and MgO's barriers on GaN are 2.3 eV for holes and 0.1 for electrons, against a measured 1.2 and 2.8 (Supardan and colleagues, 2019)."], "percent_of_stacks_with_a_gap": 100.0, "channel_gap_ev": 3.154, "values": {"electron_barrier_ev": 1.73, "hole_barrier_ev": -0.036, "insulator_gap_ev": 4.847}, "standard_errors_of_sampling": {"electron_barrier_ev": 0.114, "hole_barrier_ev": 0.119, "insulator_gap_ev": 0.098}, "partly_crystallised_but_counted_with_the_rest": {"stacks": "0 of 10", "cells_of_the_glass": "0 of 6"}, "definitions": "The barrier for holes is the channel's valence edge less the insulator's, and that for electrons is the insulator's conduction edge less the channel's. By our own rule, the glass's valence edge passes over one filled level for every 20 anions, which in oxides usually puts it 0.2 to 0.7 eV under the highest, and with nitrogen can put it further. Its conduction edge passes over up to as many empty levels that are spread over fewer than ten atoms.", "run_times": ["r²SCAN and HSE06 on the channel's crystal in our DFT code (4 atoms): 11 s on 16 vCPUs (Intel Xeon).", "melt, quench and vibrations of the glass with PET-MAD, 6 runs (112 atoms): 2,162 to 3,816 s each on 4 vCPUs (AMD EPYC).", "r²SCAN relaxation of the glass in our DFT code, 6 runs (112 atoms): 128 to 988 s each on 16 vCPUs (AMD EPYC, Intel Xeon).", "levels of the glass in our DFT code, once with HSE06 and twice with dielectric-dependent PBE0, 6 runs (112 atoms): 221 to 437 s each on 16 vCPUs (AMD EPYC).", "melt and quench of the insulator on the channel with PET-MAD, 10 runs (298 atoms): 1,197 to 2,655 s each on 16 vCPUs (AMD EPYC, Intel Xeon).", "r²SCAN relaxation of the stack in our DFT code, 10 runs (388 atoms): 313 to 947 s each on 16 vCPUs (AMD EPYC, Intel Xeon)."]}